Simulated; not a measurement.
{"formula": "Th7Ru3", "space_group": "P6_3mc", "property": "optical response and colour of a metal", "method": {"name": "r²SCAN", "program": "dft", "known_error": "In our tests on 21 metals, its reflectance near 633 nm missed the measured one by 4 percentage points in the median, but by 19 to 28 in copper, TiN and AuAl₂, and in an earlier test by 38 in VN."}, "notes": ["The spectrum is that of independent particles, without local fields or spin–orbit coupling. The free electrons' damping isn't calculated, but taken as 0.1 eV. The transitions between bands are smeared by 0.1 eV, and their lifetimes, which would smooth peaks and dips, are left out.", "A reflectance is a flat surface's at normal incidence, and the colour is that of its mirror reflection in daylight. They and ε are means over polarisations. The film is free-standing and has that mean ε, and the sunlight is AM1.5G. The sphere is far smaller than the wavelength, and a value for a range is a mean over photon energy.", "The lowest plasmon is taken as the first energy at which ε₁ rises through zero with an ε₂ under 2, or under 5 if that zero is sharp. The strongest peak of energy loss can lie far higher. Over 8 eV ε₁ often grazes zero, so the plasmon can be many eV wide, and another zero could have counted. Its energy hasn't been tested against measurement."], "caution": "The crystal's structure or ground state is in some doubt; see the notes after the results.", "structure": {"cell": {"a": 9.904, "c": 6.376}, "sites": [["Th", "2b", "1/3", "2/3", 0], ["Th", "6c", 0.1253, 0.8747, 0.2179], ["Th", "6c", 0.4595, 0.5405, 0.5134], ["Ru", "6c", 0.1856, 0.8144, 0.7556]], "relaxed_in": "r²SCAN", "starting_structure": "a calculated one from the Materials Project"}, "values": {"unscreened_plasma_energy_of_free_electrons_eV": 2.04, "least_unscreened_plasma_energy_over_polarisations_eV": 1.8, "polarisation_of_plasmon_and_onset": "across c", "lowest_plasmon_eV": 12.94, "interband_onset_eV": null, "reflectance_percent": {"450 nm": 60, "550 nm": 65, "633 nm": 67, "650 nm": 68}, "permittivity_at_633_nm": {"ε1": -12, "ε2": 27}, "interband_ε2": {"0.5 eV": 152, "0.75 eV": 99, "1 eV": 72, "1.25 eV": 54, "1.5 eV": 42, "2 eV": 27, "3 eV": 16, "5 eV": 9.5}, "plasmonic_quality_−ε1/ε2_at_633_nm": 0.42, "colour_CIELAB": {"L*": 85, "a*": 0, "b*": 5, "C*": 5}, "sunlight_absorbed_by_an_opaque_piece_percent": 31, "daylight_through_a_10_nm_film_percent": 17, "width_of_hyperbolic_range_eV": 0.0, "absorption_of_a_small_sphere_in_water_um2_per_um3": {"400 to 700 nm": 13, "700 to 1350 nm": 2.9}, "mean_interband_ε2_from_800_to_2500_nm": 77}, "ground_state": {"method": "r²SCAN", "program": "dft", "energy_above_hull_meV_per_atom": 0, "magnetic_order": "none"}, "notes_on_the_results": {"notes": ["The free electrons' plasma energy is 2.04 eV (2.2 across c and 1.8 along c). The plasmon is given for light polarised across c, where the crystal conducts best. With the transitions between bands, the lowest plasmon lies at 12.94 eV, where that polarisation's ε₁ rises through zero and ε₂, with the free electrons' part, is 0.63.", "For light polarised across c, the ε₂ of the transitions between bands is already over 1 at 0.3 eV, the lowest energy that is looked at, so no onset is given. A clear window, in which it stays under 1 just above the plasmon, is looked for only where the plasmon lies under 5 eV.", "At 633 nm, depending on the polarisation, it reflects 70% across c and 62% along c, a contrast of 7 points by the unrounded values.", "The absorption of a small sphere of it in water has no strong, clear peak between 0.5 and 5 eV, but rises to 54 μm² per μm³ by 5 eV. The sphere's plasmon needs ε₁ near −3.5 and a small ε₂.", "From 0.35 eV to 0.89 eV, ε₁ is negative for one polarisation and positive for another. But to count as hyperbolic it has to be larger in size than ε₂ in both, and no such range is 0.05 eV wide. Within that stretch it comes nearest at 0.54 eV, where ε is −25 + 159i across c and 14 + 108i along c.", "The remaining notes are on the crystal's structure and ground state.", "Learned potentials relaxed some other structures of this formula and put them higher, and DFT didn't calculate them, so one may still be lower."]}, "run_times": {"this_property": ["r²SCAN single point with independent-particle optics (20 atoms, 175 k-points, 479 bands, k·p interpolation between the k-points): 2.6 min on 16 vCPUs (AMD EPYC)."]}}